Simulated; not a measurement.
{"formula": "Rb2Sr(SeO3)2", "space_group": "R-3m", "property": "relaxed structure and formation energy", "method": {"name": "r²SCAN", "program": "dft", "known_error": "On oxides and halides in our tests, it missed measured formation enthalpies by 0.07 eV per atom and volumes by 1% on average. Its competing phases and elements may have used any of our builds. Put on one zero, their energies agreed within 0.13 meV per atom in nine of ten, but about one magnetic run in fifty ended in another state."}, "notes": ["A learned potential took the relaxation's first steps, and DFT finished it. No distortion of lower symmetry was looked for, except any that an order of spins or orbitals brings, so the crystal may be unstable against one.", "The hull is built from a list of measured and predicted phases of these elements, in the same method. Most of those were relaxed by a learned potential and then loosely by DFT, which in a few left the potential's cell as it was.", "The formation energy is relative to bcc Rb, fcc Sr (ferromagnetic in r²SCAN, unlike the real metal; the moments lower that metal by about 8 meV per Sr atom), trigonal Se and O₂ molecules.", "Our list of phases has no other structure of this formula, so none was compared.", "The gap in r²SCAN is typically 20 to 30% too narrow, by our tests."], "structure": {"cell": {"a": 5.963, "c": 20.202}, "sites": [["Rb", "6c", 0, 0, 0.1977], ["Sr", "3a", 0, 0, 0], ["Se", "6c", 0, 0, 0.3808], ["O", "18h", 0.1499, 0.8501, 0.585]], "relaxed_in": "r²SCAN", "before_relaxation": {"source": "a calculated one, made by putting other elements into a structure from the Materials Project or the Crystallography Open Database and relaxing it with the learned potential PET-OMat", "space_group": "R-3m", "cell": {"a": 6.071, "c": 20.723}, "sites": [["Rb", "6c", 0, 0, 0.1978], ["Sr", "3a", 0, 0, 0], ["Se", "6c", 0, 0, 0.3794], ["O", "18h", 0.1502, 0.8498, 0.587]]}}, "values": {"formation_energy_eV_per_atom": -1.786, "energy_above_hull_meV_per_atom": 8, "cohesive_energy_eV_per_atom": 4.09, "band_gap_eV": 4.78, "gap_is_direct": false, "least_direct_gap_eV": 4.84, "density_g_per_cm3": 4.1, "volume_Å3_per_atom": 18.85, "magnetic_order": "none", "dimensions_of_bonding": 3, "is_polar": false, "nearest_neighbours_Å": {"Se–O": 1.7, "Sr–O": 2.51, "Rb–O": 3.01}, "neighbours": {"Rb": "9 O (3 at 3.01 and 6 at 3.18 Å), 3 Rb at 3.66 Å and 1 Se at 3.70 Å [3 more Se at 3.88 Å]", "Sr": "6 O at 2.51 Å [SrO₆ octahedron, angles 82 to 98°]", "Se": "3 O at 1.70 Å and 1 Rb at 3.70 Å", "O": "1 Se at 1.70 Å, 1 Sr at 2.51 Å and 3 Rb (1 at 3.01 and 2 at 3.18 Å)"}, "shortest_distances_of_other_pairs_Å": {"Rb–Sr": 3.99}, "lowest_mixture_of_other_formulas": [{"formula": "Rb2SeO3", "space_group": "C2/m", "share_of_atoms": 0.545, "formation_energy_eV_per_atom": -1.58, "structure_is_by_analogy": true}, {"formula": "SrSeO3", "space_group": "P2_1/m", "share_of_atoms": 0.455, "formation_energy_eV_per_atom": -2.052, "structure_is_from": "the Materials Project"}], "energy_above_that_mixture_meV_per_atom": 8}, "notes_on_the_results": {"notes": ["Through its 6 O, Sr shares corners with 6 Se. Through its 3 O, Se shares corners with 3 Sr. That count leaves out Rb.", "No moments survive from a start with parallel spins.", "The band gap is indirect, from the zone-boundary point k = (0, 0.5, 1) to a point near k = (0.29, 0.29, 0). The least direct gap lies at a point near k = (0.32, 0.35, 0.25). Here k is in the reciprocal axes of the conventional cell."]}, "run_times": {"relaxation_and_ground_state": ["r²SCAN single point, 2 runs (11 atoms): 6 s (196 k-points) and 9 s (4×4×4 k-mesh, spin-polarised) on 4 vCPUs (AMD EPYC).", "r²SCAN relaxation (11 atoms, 4×4×4 k-mesh, 6 steps): 9 s on 4 vCPUs (AMD EPYC).", "r²SCAN single point with band energies, 3 runs (11 atoms, 4×4×4 k-mesh): from 6 s (bands at 15 k-points) to 19 s (bands at 39 k-points) on 4 vCPUs, summing to 34 s.", "Together these used 3.9 vCPU-minutes."]}}